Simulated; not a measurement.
{"formula": "MgRh2PdC", "space_group": "P4/mmm", "property": "electric field gradients and quadrupole couplings", "method": {"name": "r²SCAN", "program": "our DFT code", "known_error": "In our tests on 74 crystals, 83 quadrupole couplings of various elements lay typically 10% from the measured ones, and within 25% four times in five, though small ones can be far off."}, "notes": ["The gradients are for atoms at rest. Vzz is the tensor's principal value of largest size. A coupling is the size of eQVzz/h, for the isotope's tabulated quadrupole moment Q (Stone, IAEA, INDC(NDS)-0833, 2021).", "The gradient at Pd is what is left of large parts that cancel. In our repeats of gradients over 0.3 × 10²¹ V/m² that passed our other checks, our DFT code's and VASP's sizes differed by over a quarter at 3 of 36 sites of Pd and 12 of 55 of Pt."], "caution": "Some of these results are doubtful; see the notes after them.", "structure": {"cell": {"a": 4.016, "c": 4.165}, "sites": [["Mg", "1a", 0, 0, 0], ["Rh", "2e", 0, 0.5, 0.5], ["Pd", "1c", 0.5, 0.5, 0], ["C", "1d", 0.5, 0.5, 0.5]], "relaxed_in": "r²SCAN", "starting_structure": "a calculated one from the Alexandria database"}, "values": {"sites": {"Mg": {"Vzz_1e21_V_per_m2": -0.36, "asymmetry": 0.0, "Vzz_axis": "along c", "isotope": "25Mg", "quadrupole_coupling_size_MHz": 1.73, "highest_NQR_line_MHz": 0.519}, "Rh": {"Vzz_1e21_V_per_m2": -2.59, "asymmetry": 0.72}, "Pd": {"Vzz_1e21_V_per_m2": 0.2, "asymmetry": 0.0, "isotope": "105Pd", "quadrupole_coupling_size_MHz": 3.13, "highest_NQR_line_MHz": 0.938}, "C": {"Vzz_1e21_V_per_m2": 1.87, "asymmetry": 0.0}}}, "ground_state": {"method": "r²SCAN", "program": "our DFT code", "energy_above_hull_meV_per_atom": 59, "magnetic_order": "none"}, "notes_on_the_results": {"notes": ["At Rh, Pd and C, a coarser mesh of k-points may change the gradient by up to a quarter, or by 0.04 × 10²¹ V/m² where it is small."]}, "run_times": {"this_property": ["Our DFT code, r²SCAN single point with electric field gradients, 2 runs (5 atoms): 21 s (2,662 k-points) and 39 s (5,600 k-points) on 4 vCPUs (Intel Xeon)."]}}